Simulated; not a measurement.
{"formula": "Ti3Nb13", "space_group": "Amm2", "property": "relaxed structure and formation energy", "method": {"name": "r²SCAN", "program": "dft", "known_error": "On alloys and other crystals with few anions or none in our tests, it missed measured formation enthalpies by 0.05 eV per atom and volumes by 1.5% on average. Its competing phases and elements may have used any of our builds. Put on one zero, their energies agreed within 0.13 meV per atom in nine of ten, but about one magnetic run in fifty ended in another state."}, "notes": ["A learned potential took the relaxation's first steps, and DFT finished it. No distortion of lower symmetry was looked for, except any that an order of spins or orbitals brings, so the crystal may be unstable against one.", "The hull is built from a list of measured and predicted phases of these elements, in the same method. Most of those were relaxed by a learned potential and then loosely by DFT, which in a few left the potential's cell as it was.", "In our tests the cohesive energies of 22 transition metals missed by 0.4 eV per atom on average, and a compound carries its elements' errors in proportion.", "The states at the Fermi level are averaged over about 0.1 eV.", "A label such as Ti1 counts that element's sites, in the structure's order.", "The formation energy is relative to ω-Ti (lower in r²SCAN than its usual form) and bcc Nb.", "Our list of phases has no other structure of this formula, so none was compared.", "This is the lowest state found from 14 collinear starts."], "structure": {"cell": {"a": 6.593, "b": 9.296, "c": 9.323}, "sites": [["Ti", "2a", 0, 0, 0], ["Ti", "4c", 0.2596, 0, 0.2555], ["Nb", "2a", 0, 0, 0.5038], ["Nb", "2b", 0.5, 0, 0.0017], ["Nb", "2b", 0.5, 0, 0.5057], ["Nb", "4c", 0.2505, 0, 0.7537], ["Nb", "4d", 0, 0.2472, 0.7555], ["Nb", "4e", 0.5, 0.2483, 0.7536], ["Nb", "8f", 0.2498, 0.2488, 0.5039]], "relaxed_in": "r²SCAN", "before_relaxation": {"source": "a calculated one from the Alexandria database", "space_group": "Amm2", "cell": {"a": 6.607, "b": 9.365, "c": 9.314}, "sites": [["Ti", "2a", 0, 0, 0], ["Ti", "4c", 0.2598, 0, 0.257], ["Nb", "2a", 0, 0, 0.5046], ["Nb", "2b", 0.5, 0, 0.0028], ["Nb", "2b", 0.5, 0, 0.5072], ["Nb", "4c", 0.2494, 0, 0.7544], ["Nb", "4d", 0, 0.2484, 0.756], ["Nb", "4e", 0.5, 0.2497, 0.7551], ["Nb", "8f", 0.2497, 0.2497, 0.505]]}}, "values": {"formation_energy_eV_per_atom": 0.023, "energy_above_hull_meV_per_atom": 23, "cohesive_energy_eV_per_atom": 6.08, "band_gap_eV": 0.0, "states_at_fermi_level_per_eV_per_atom": 1.5, "unenhanced_sommerfeld_coefficient_mJ_per_K2_per_mol_of_atoms": 3.55, "density_g_per_cm3": 7.85, "volume_Å3_per_atom": 17.86, "magnetic_order": "none", "dimensions_of_bonding": 3, "is_polar": true, "nearest_neighbours_Å": {"Ti–Nb": 2.82, "Nb–Nb": 2.83}, "neighbours": {"Ti1": "12 Nb (6 at 2.83 to 2.86 and 6 at 3.24 to 3.35 Å) and 2 Ti at 2.93 Å", "Ti2": "11 Nb (7 at 2.82 to 2.91 and 4 at 3.27 to 3.31 Å) and 3 Ti (1 at 2.93, 1 at 3.17 and 1 at 3.42 Å)", "Nb1, Nb3 and Nb6": "12 Nb (6 at 2.83 to 2.86 and 6 at 3.27 to 3.32 Å) and 2 Ti at 2.82 to 2.88 Å", "Nb2": "10 Nb (6 at 2.84 to 2.86 and 4 at 3.27 to 3.32 Å) and 4 Ti (2 at 2.85 and 2 at 3.30 Å)", "Nb4": "1 Ti at 2.83 Å and 13 Nb (7 at 2.83 to 2.86 and 6 at 3.28 to 3.30 Å)", "Nb5": "10 Nb (6 at 2.83 to 2.87 and 4 at 3.28 to 3.30 Å) and 4 Ti (2 at 2.91, 1 at 3.24 and 1 at 3.35 Å)", "Nb7": "11 Nb (7 at 2.84 to 2.87 and 4 at 3.28 to 3.30 Å) and 3 Ti (1 at 2.86, 1 at 3.27 and 1 at 3.31 Å)"}, "lowest_mixture_of_other_formulas": [{"formula": "Nb", "share_of_atoms": 0.812}, {"formula": "Ti", "share_of_atoms": 0.188}], "energy_above_that_mixture_meV_per_atom": 23}, "notes_on_the_results": {"notes": ["The relaxed crystal is itself among the listed phases, one from Alexandria."]}, "run_times": {"relaxation_and_ground_state": ["The learned potential PET-MAD, first guess at the structure, which DFT may not use (16 atoms): 20 s on 4 vCPUs (AMD EPYC).", "r²SCAN single point, 26 runs: from 14 s (16 atoms, 108 k-points, light settings) to 8.1 min (32 atoms, 64 k-points, spin-polarised, light settings) on 4 vCPUs, summing to 67 min.", "r²SCAN single point, 10 runs: from 15 s (16 atoms, 320 k-points) to 4.8 min (32 atoms, 192 k-points, spin-polarised) on 16 vCPUs, summing to 15 min.", "r²SCAN single point, 2 runs (32 atoms, spin-polarised): 5 s (64 k-points, light settings) and 9 s (192 k-points) on one H100 GPU.", "r²SCAN relaxation, 2 runs (16 atoms, 128 k-points, spin-polarised, 7 steps): 57 to 63 s each on 16 vCPUs (AMD EPYC).", "r²SCAN single point with band energies (16 atoms, 144 k-points, bands at 140 k-points): 2.2 min on 4 vCPUs (Intel Xeon Platinum 8488C).", "Together these used 9.3 vCPU-hours and 13 s of an H100."]}}